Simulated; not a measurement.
{"formula": "LaOF", "space_group": "P4/nmm", "property": "electric field gradients and quadrupole couplings", "method": {"name": "r²SCAN", "program": "dft", "known_error": "In our tests on 74 crystals, 83 quadrupole couplings of various elements lay typically 10% from the measured ones, and within 25% four times in five, though small ones can be far off."}, "notes": ["The gradients are for atoms at rest. Vzz is the tensor's principal value of largest size. A coupling is the size of eQVzz/h, for the isotope's tabulated quadrupole moment Q (Stone, IAEA, INDC(NDS)-0833, 2021).", "The remaining notes are on the crystal's structure and ground state.", "The gap in r²SCAN is typically 20 to 30% too narrow, by our tests."], "values": {"sites": {"La": {"Vzz_1e21_V_per_m2": 3.51, "asymmetry": 0.0, "Vzz_axis": "along c", "isotope": "139La", "quadrupole_coupling_size_MHz": 17.5, "highest_NQR_line_MHz": 3.74}, "O": {"Vzz_1e21_V_per_m2": 0.147, "asymmetry": 0.01, "isotope": "17O", "quadrupole_coupling_size_MHz": 0.091, "highest_NQR_line_MHz": 0.027}, "F": {"Vzz_1e21_V_per_m2": -0.031, "asymmetry": 0.03}}}, "structure": {"origin_choice": 2, "cell": {"a": 4.077, "c": 5.826}, "sites": [["La", "2c", 0.25, 0.25, 0.2156], ["O", "2a", 0.75, 0.25, 0], ["F", "2b", 0.75, 0.25, 0.5]], "relaxed_in": "r²SCAN", "starting_structure": "a calculated one from the Open Quantum Materials Database"}, "ground_state": {"method": "r²SCAN", "program": "dft", "energy_above_hull_meV_per_atom": 0, "magnetic_order": "none"}, "notes_on_the_results": {"notes": ["The remaining notes are on the crystal's structure and ground state.", "The crystal's relaxation began in space group P2_1/m with 6 atoms in the primitive cell, and ended within 0.03 Å of the higher symmetry of space group P4/nmm."]}, "run_times": {"this_property": ["r²SCAN single point with electric field gradients (6 atoms, 392 k-points): 12 s on 4 vCPUs (Intel Xeon)."]}}